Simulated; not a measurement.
{"formula": "Na3Y3ThTe8", "space_group": "R-3m", "property": "relaxed structure and formation energy", "method": {"name": "r²SCAN+rVV10", "program": "our DFT code"}, "notes": ["A learned potential took the relaxation's first steps, and DFT finished it. No distortion of lower symmetry was looked for, except any that an order of spins or orbitals brings, so the crystal may be unstable against one.", "The values with spin–orbit coupling rest on a further run, with no atom moved. All the others leave it out. In our tests on ThN and ThTe, the coupling raised the formation energy by 0.01 eV per atom in our DFT code, but by 0.06 and 0.03 in VASP.", "The hull is built from a list of measured and predicted phases of these elements, in the same method. Most of those were relaxed by a learned potential and then loosely by DFT, which in a few left the potential's cell as it was.", "In our tests the cohesive energies of 22 transition metals missed by 0.4 eV per atom on average, and a compound carries its elements' errors in proportion.", "In our tests the cohesive energies of Th to Cm missed by up to 1 eV per atom.", "A label such as Te1 counts that element's sites, in the structure's order.", "The formation energy is relative to bcc Na, hcp Y (ferromagnetic in r²SCAN+rVV10, unlike the real metal; the moments lower that metal by about 40 meV per Y atom), fcc Th and trigonal Te.", "Our list of phases has no other structure of this formula, so none was compared.", "Thorium has no stable isotope, so this crystal is radioactive.", "The gap in r²SCAN+rVV10 is typically 20 to 30% too narrow, by our tests.", "With spin–orbit coupling a gap in r²SCAN+rVV10 is usually too narrow, so it needn't be nearer the real one than the gap without."], "values": {"formation_energy_eV_per_atom": -1.528, "energy_above_hull_meV_per_atom": 19, "cohesive_energy_eV_per_atom": 4.38, "band_gap_eV": 1.52, "gap_is_direct": true, "least_direct_gap_eV": 1.52, "density_g_per_cm3": 5.29, "volume_Å3_per_atom": 33.27, "magnetic_order": "none", "formation_energy_with_spin_orbit_eV_per_atom": -1.522, "band_gap_with_spin_orbit_eV": 1.22, "least_direct_gap_with_spin_orbit_eV": 1.22, "dimensions_of_bonding": 3, "is_polar": false, "nearest_neighbours_Å": {"Y–Te": 3.08, "Th–Te": 3.14, "Na–Te": 3.21}, "neighbours": {"Na": "6 Te (2 at 3.21 and 4 at 3.22 Å) [NaTe₆ octahedron, angles 87 to 93°]", "Y": "6 Te (4 at 3.08 and 2 at 3.09 Å) [YTe₆ octahedron]", "Th": "6 Te at 3.14 Å [ThTe₆ octahedron]", "Te1": "3 Y at 3.09 Å and 3 Na at 3.21 Å", "Te2": "2 Y at 3.08 Å, 1 Th at 3.14 Å and 2 Na at 3.22 Å"}, "lowest_mixture_of_other_formulas": [{"formula": "NaYTe2", "space_group": "R-3m", "share_of_atoms": 0.8, "formation_energy_eV_per_atom": -1.577, "structure_is_by_analogy": true}, {"formula": "ThTe2", "space_group": "Pnma", "share_of_atoms": 0.2, "formation_energy_eV_per_atom": -1.425, "structure_is_by_analogy": true}], "energy_above_that_mixture_meV_per_atom": 19}, "structure": {"cell": {"a": 8.821, "c": 22.218}, "sites": [["Na", "9d", 0.5, 0, 0.5], ["Y", "9e", 0.5, 0, 0], ["Th", "3a", 0, 0, 0], ["Te", "6c", 0, 0, 0.2546], ["Te", "18h", 0.1633, 0.8367, 0.587]], "relaxed_in": "r²SCAN+rVV10", "before_relaxation": {"source": "a calculated one from the Alexandria database", "space_group": "R-3m", "cell": {"a": 8.876, "c": 22.79}, "sites": [["Na", "9d", 0.5, 0, 0.5], ["Y", "9e", 0.5, 0, 0], ["Th", "3a", 0, 0, 0], ["Te", "6c", 0, 0, 0.256], ["Te", "18h", 0.1638, 0.8362, 0.5888]]}}, "notes_on_the_results": {"notes": ["Through its 6 Te, Na shares edges with 4 Na, 4 Y and 2 Th, and corners with 6 Y. Through its 6 Te, Y shares edges with 4 Na, 4 Y and 2 Th, and corners with 6 Na. Through its 6 Te, Th shares edges with 6 Na and 6 Y.", "No moments survive from a start with parallel spins.", "The band gap is direct, at Γ."], "on_the_method": {"known_error": "On compounds with a large volume per atom in our tests, it missed measured formation enthalpies by 0.06 eV per atom and volumes by 1.7% on average. Its competing phases and elements may have used any of our builds. Put on one zero, their energies agreed within 0.13 meV per atom in nine of ten, but about one magnetic run in fifty ended in another state."}}, "run_times": {"relaxation_and_ground_state": ["The learned potential PET-MAD, first guess at the structure, which DFT may not use (15 atoms): 8 s on 4 vCPUs (AMD EPYC).", "Our DFT code, r²SCAN+rVV10 single point, 2 runs (15 atoms): 13 s (16 k-points) and 22 s (25 k-points, spin-polarised) on 4 vCPUs (Intel Xeon).", "Our DFT code, r²SCAN+rVV10 single point (15 atoms, 108 k-points): 9 s on 16 vCPUs (Intel Xeon).", "Our DFT code, r²SCAN+rVV10 relaxation (15 atoms, 25 k-points, 6 steps): 8 s on 16 vCPUs (Intel Xeon).", "Our DFT code, r²SCAN+rVV10 single point with band energies (15 atoms, 25 k-points, bands at 35 k-points): 11 s on 16 vCPUs (Intel Xeon).", "Our DFT code, r²SCAN+rVV10 single point with band energies (15 atoms, 25 k-points, bands at 3 k-points): 13 s on 4 vCPUs (Intel Xeon).", "Our DFT code, r²SCAN+rVV10+SOC single point with band energies, 2 runs (15 atoms, 16 k-points): 13 s (with a search for the band edges over many further k-points) and 14 s (bands at 9 k-points) on 16 vCPUs (Intel Xeon).", "Together these used 18 vCPU-minutes."]}}